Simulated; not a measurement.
{"formula": "V12MnSn3", "space_group": "Pmmm", "property": "electric field gradients and quadrupole couplings", "method": {"name": "r²SCAN", "program": "dft", "known_error": "In our tests on 74 crystals, none a known magnet or with a U, 83 quadrupole couplings lay typically 10% from the measured ones, but small ones can be far off, and in four salts with nearly degenerate d orbitals Fe's Mössbauer splittings were mostly 1.6 to 3 times too large."}, "notes": ["The gradients are for atoms at rest. Vzz is the tensor's principal value of largest size. A coupling is the size of eQVzz/h, for the isotope's tabulated quadrupole moment Q (Stone, IAEA, INDC(NDS)-0833, 2021). A site's number counts its element's sites in the structure's order.", "Spin–orbit coupling is left out, which can move the gradients at and beside Sn. In our tests it moved some heavy elements' by next to nothing, and Bi's in Bi₂Se₃ by over half.", "The gradients are those of the magnetic state, whose order, uneven filling of the orbitals or slight distortion can give a site a gradient or an asymmetry that the structure's symmetry forbids. Where it makes a site's atoms differ, the largest is given. An NQR line leaves out the hyperfine field of that order, which would split it.", "The remaining notes are on the crystal's structure and ground state.", "r²SCAN can give a metal moments that are too large, or that the real one lacks, and can choose the wrong order."], "caution": "Some of these results are doubtful; see the notes after them.", "structure": {"cell": {"a": 4.905, "b": 4.871, "c": 9.761}, "sites": [["V", "2m", 0, 0.2619, 0], ["V", "2n", 0, 0.2475, 0.5], ["V", "2s", 0.5, 0, 0.1143], ["V", "2s", 0.5, 0, 0.3696], ["V", "4x", 0.2623, 0.5, 0.238], ["Mn", "1f", 0.5, 0.5, 0], ["Sn", "1h", 0.5, 0.5, 0.5], ["Sn", "2q", 0, 0, 0.249]], "relaxed_in": "r²SCAN", "starting_structure": "a guess, made by putting other elements into a known structure and scaling its cell"}, "values": {"sites": {"V1": {"Vzz_1e21_V_per_m2": -1.2, "asymmetry": 0.48, "Vzz_axis": "along a", "isotope": "51V", "quadrupole_coupling_size_MHz": 1.51, "highest_NQR_line_MHz": 0.316}, "V2": {"Vzz_1e21_V_per_m2": 0.74, "asymmetry": 0.94, "Vzz_axis": "along c", "isotope": "51V", "quadrupole_coupling_size_MHz": 0.933, "highest_NQR_line_MHz": 0.181}, "V3": {"Vzz_1e21_V_per_m2": -4.32, "asymmetry": 0.86, "Vzz_axis": "along b", "isotope": "51V", "quadrupole_coupling_size_MHz": 5.43, "highest_NQR_line_MHz": 1.07}, "V4": {"Vzz_1e21_V_per_m2": -0.9, "asymmetry": 0.44, "Vzz_axis": "along c (towards a neighbouring V)", "isotope": "51V", "quadrupole_coupling_size_MHz": 1.13, "highest_NQR_line_MHz": 0.238}, "V5": {"Vzz_1e21_V_per_m2": -1.28, "asymmetry": 0.28, "Vzz_axis": "along c", "isotope": "51V", "quadrupole_coupling_size_MHz": 1.61, "highest_NQR_line_MHz": 0.342}, "Mn": {"Vzz_1e21_V_per_m2": -1.53, "asymmetry": 0.21, "isotope": "55Mn", "quadrupole_coupling_size_MHz": 12.2, "highest_NQR_line_MHz": 3.64}, "Sn1": {"Vzz_1e21_V_per_m2": 3.91, "asymmetry": 0.09}, "Sn2": {"Vzz_1e21_V_per_m2": -1.36, "asymmetry": 1.0}}}, "ground_state": {"method": "r²SCAN", "program": "dft", "energy_above_hull_meV_per_atom": 53, "magnetic_order": "antiferromagnetic", "kind_of_order_is_decided_in_this_method": false}, "notes_on_the_results": {"notes": ["By Löwdin's projections, V1's d orbitals hold 4.03 electrons, and dxy + dx²−y² − (dxz + dyz)/2 − dz² is +0.15, with z along the axis of Vzz; V3's d orbitals hold 4.06 electrons, and dxy + dx²−y² − (dxz + dyz)/2 − dz² is +0.10, with z along the axis of Vzz; V5's d orbitals hold 4.03 electrons, and dxy + dx²−y² − (dxz + dyz)/2 − dz² is +0.07, with z along the axis of Vzz. These counts move charge from anions to cations, so they compare only between sites with like neighbours, and to about 0.03 electron. A positive imbalance makes Vzz more positive, but uneven p orbitals, which aren't counted, often outweigh it.", "At Mn, Sn1 and Sn2, a coarser mesh of k-points may change the gradient by up to a quarter, or by 0.04 × 10²¹ V/m² where it is small.", "Where the asymmetry is near 1, Vzz's sign and axis say little.", "The remaining notes are on the crystal's structure and ground state.", "The magnetic order is undecided, since the lowest states are too close to rank with confidence."]}, "run_times": {"this_property": ["r²SCAN single point with electric field gradients, 2 runs (32 atoms, spin-polarised): 2.5 min (140 k-points) and 3.2 min (224 k-points) on 16 vCPUs (Intel Xeon).", "r²SCAN single point (32 atoms, 196 k-points, spin-polarised): 4.6 min on 16 vCPUs (Intel Xeon).", "Together these used 2.7 vCPU-hours."]}}